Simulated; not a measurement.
{"formula": "SiC", "crystal": "4H-SiC", "space_group": "P6_3mc", "property": "how much a point defect lowers the lattice thermal conductivity", "of": {"defect": "Ca on Si's site", "site": "2a (0, 0, 0)", "charge": 1, "unpaired_electrons": 3, "guest's_distance_from_that_site_in_r²SCAN_Å": 0.08, "masses_amu": {"Ca": 40.1, "Si": 28.1}, "1e20_per_cm3_as_percent_of_the_atoms": 0.1}, "series": ["Defects on Si's site in 4H-SiC, at a charge of +1, as scatterers of heat", "Ca on Si's site in 4H-SiC, at each charge, as a scatterer of heat", "Ca on Si's site in different crystals, at a charge of +1, as a scatterer of heat"], "method": {"programs": "VASP 6.6.1 for the forces, phono3py 4.13 for three-phonon scattering and the Boltzmann equation, FourPhonon 1.3 for four-phonon scattering, and our own scripts for the sum over the three lowest branches, isotope scattering (by Tamura's formula), relaxations, force constants and T-matrix", "steps": ["The defect's spin and starting structure were taken from a separate search of ours in VASP, among several structures. By that search's energies in r²SCAN, set against HSE06's band edges, this is its stable charge for Fermi levels from 0 to 0.77 eV above the valence-band top, in a gap of 3.14 eV.", "It was relaxed in r²SCAN in supercells of 72 and 256 sites, and from r²SCAN's structure in HSE06 and in PBEsol in 72, each at that method's own lattice constants, in a uniform background charge, with its spin held. Since one k-point can distort a defect in the small supercell, r²SCAN relaxed it there with 3 symmetric ones, and the force that one alone then leaves was taken out of the other two methods' relaxations. Its distances and stretching constants are given for the large supercell in r²SCAN, and for the small one in the other two. ", "In each of those, force constants were calculated for the guest and its first neighbours, and for any far-moved or spin-bearing atoms and their neighbours, by moves of ±0.02 Å, with symmetry used for equivalent atoms. In r²SCAN's small supercell that was done for the nearest 18 atoms, out to about the second neighbours, and every method takes the outer ones' part from there. HSE06 and PBEsol take the change from the small supercell to the large one from r²SCAN. Further out, to about 8 Å, the change in the force constants comes from the defect's strain and the pure crystal's third-order constants.", "Each phonon's rate of scattering is the T-matrix's, which holds to all orders for one defect in an endless crystal (after Mingo and others, 2010). It's averaged over the defect's orientations, multiplied by the concentration, and added to the phonon's other rates. A rate that is given for a frequency is a weighted mean over the phonons within about 12% of it, each scaled to it as the fourth power (or within about 20% and as the square, for the pure crystal's). So near a sharp resonance it can be far from the rate at that very frequency. Mass and bonds interfere, so their separate parts don't add up to the whole. A resonance here is a frequency at which one scattering channel's phase shift rises through an odd multiple of π/2, where that channel scatters as strongly as it can. It may be sharp or very broad, and is counted only if the shift goes on by at least 0.1π before it falls back. The shifts are found with the crystal's spectrum smoothed over about 0.2% of its highest frequency, so a resonance that needs a sharper feature of that spectrum, such as a flat band's edge, isn't counted. In 200 tests on coarser grids of frequencies and wavevectors, 96% gave the same result within 3%. In the others the lowest resonance moved by up to 60%, or was found on only one grid.", "The pure crystal was relaxed in each method, at 0 K and with no thermal expansion. HSE06's was relaxed in r²SCAN with the hybrid's change in the forces and stress added, as found in a supercell of 72 atoms.", "Its harmonic force constants come from moving each atom by ±0.02 Å, in r²SCAN in a supercell of 256 atoms. HSE06's and PBEsol's are those, plus the method's own difference from r²SCAN in 72 atoms. Each supercell has one k-point, away from Γ, and a cutoff of 420 eV. The dipoles' long-range part has VASP's Born charges in PBEsol, and the electronic permittivity in r²SCAN from our DFT code. It's multiplied by 1.02 in HSE06 and 0.92 in PBEsol, as fitted to their distant force constants.", "Its third- and fourth-order constants were fitted to the forces in small, randomly shaken supercells, in r²SCAN and in PBEsol. HSE06 has no fit of its own. It takes r²SCAN's, with the third order multiplied by 1.03, the ratio of the two methods' cubic forces in one shaken supercell.", "The conductivity is the lattice's alone, with three-phonon, four-phonon and natural isotope scattering, and is a mean over directions unless one is named. Relaxation times were summed over a mesh of 3,703 wavevectors, except in the three lowest branches, which our own script summed over 6,000 distinct ones that crowd towards Γ. There the three- and four-phonon rates are interpolated, with the three-phonon ones near Γ calculated on meshes two and four times as fine. For longer waves than were calculated, both are taken to fall as the square of the frequency. What the full solution of the Boltzmann equation adds to the relaxation times' result was taken from a mesh of 1,125 wavevectors, and the tunnelling between branches was added."], "known_error": "This method missed our pass mark against measurements at 300 K. For 11 impurities that give few free carriers, r²SCAN's added thermal resistivity is typically off by a factor of 1.6, either way, where the mark was 1.5. The worst three are off by 2.5 to 3, and the conductivity itself typically by 22%. Of 21 pairs of their samples that differ clearly, 15 are in the right order. A twelfth impurity gave no result. It's much worse for dopants that give free carriers. For five in Si, 3C-SiC and GaN, the measured added resistivity is typically four times r²SCAN's, and can be far more, probably because the carriers' own scattering is left out. So these values aren't those of a crystal with that many free carriers. The change in the force constants is cut off beyond the nearest atoms, in every method alike. Against r²SCAN's own forces for a frozen sound wave, on ten dopants, that put the bonds' part of the scattering off by about 10% in the middle of the acoustic band, and by a typical factor of 1.5 (2.7 at worst) at the lowest frequencies tested, either way. Against published calculations of 12 defects, r²SCAN's added resistivity is within 40% for nine. For three shallow dopants it's about two to four times smaller than theirs, which we haven't explained."}, "results": {"r²SCAN": {"mean_conductivity_at_300_K_without_free_carriers_W_per_m_K": {"pure": 412, "1e17 per cm³": 408, "1e18 per cm³": 380, "1e19 per cm³": 293, "1e20 per cm³": 145, "1e21 per cm³": 43.5}, "defects_per_cm3_that_lower_it_by": {"a tenth": 1.4e+18, "half": 4e+19}, "with_1e20_defects_per_cm3": {"fall_at_300_K_percent": 65, "added_thermal_resistivity_at_300_K_m_K_per_kW": 4.5, "conductivity_at_300_K_with_part_of_the_scattering_W_per_m_K": {"the change of mass alone": 355, "the change of the bonds alone": 148}, "other_conductivities_W_per_m_K": {"across c, at 300 K": {"pure": 438, "with_defects": 149}, "along c, at 300 K": {"pure": 360, "with_defects": 136}, "at 200 K": {"pure": 898, "with_defects": 215}, "at 400 K": {"pure": 260, "with_defects": 112}, "at 600 K": {"pure": 150, "with_defects": 80.2}, "with boundaries that limit free paths to 20 nm, at 300 K": {"pure": 32.1, "with_defects": 23.8}, "with boundaries that limit free paths to 100 nm, at 300 K": {"pure": 93.8, "with_defects": 48.7}, "with boundaries that limit free paths to 1000 nm, at 300 K": {"pure": 233, "with_defects": 78.7}}, "below_which_half_of_the_heat_is_carried_by_relaxation_times_at_300_K": {"frequency_THz": {"pure": 5.1}, "free_path_nm": {"pure": 700}}, "mean_scattering_rates_of_phonons_at_300_K_per_ns": {"2 THz": {"by_their_mass_alone": 0.013, "by_their_bonds_alone": 1.3, "in_the_pure_crystal": 1.9}, "3 THz": {"by_the_defects": 17, "by_their_mass_alone": 0.074, "by_their_bonds_alone": 11, "in_the_pure_crystal": 6.6}, "4 THz": {"by_the_defects": 390, "by_their_mass_alone": 0.27, "by_their_bonds_alone": 130, "in_the_pure_crystal": 6.6}, "6 THz": {"by_the_defects": 89, "by_their_mass_alone": 2.1, "by_their_bonds_alone": 170}, "8 THz": {"by_the_defects": 95, "by_their_mass_alone": 17, "by_their_bonds_alone": 100, "in_the_pure_crystal": 30}, "12 THz": {"by_the_defects": 110, "by_their_mass_alone": 20, "by_their_bonds_alone": 97, "in_the_pure_crystal": 100}}}, "lowest_resonance": {"frequency_THz": 4.0}, "the_guest's_neighbours": [{"to": "3 C", "distance_Å": 2.24, "stretching_constant_eV_per_Å2": 7.5}, {"to": "1 C", "distance_Å": 2.31, "stretching_constant_eV_per_Å2": 5.8}], "Si's_neighbours_in_the_pure_crystal": [{"to": "4 C", "distance_Å": 1.88, "stretching_constant_eV_per_Å2": 10.2}], "principal_stiffnesses_against_moving_that_atom_alone_eV_per_Å2": {"Ca": [9.5, 13.0, 13.2], "Si in the pure crystal": [25.7, 26.7, 26.7]}}, "HSE06": {"mean_conductivity_at_300_K_without_free_carriers_W_per_m_K": {"pure": 454, "1e17 per cm³": 448, "1e18 per cm³": 414, "1e19 per cm³": 313, "1e20 per cm³": 150, "1e21 per cm³": 44.1}, "defects_per_cm3_that_lower_it_by": {"a tenth": 1.2e+18, "half": 3.5e+19}, "with_1e20_defects_per_cm3": {"fall_at_300_K_percent": 67, "added_thermal_resistivity_at_300_K_m_K_per_kW": 4.5, "conductivity_at_300_K_with_part_of_the_scattering_W_per_m_K": {"the change of mass alone": 389, "the change of the bonds alone": 154}, "other_conductivities_W_per_m_K": {"across c, at 300 K": {"pure": 482, "with_defects": 154}, "along c, at 300 K": {"pure": 396, "with_defects": 140}, "at 200 K": {"pure": 973, "with_defects": 218}, "at 400 K": {"pure": 287, "with_defects": 117}, "at 600 K": {"pure": 165, "with_defects": 84.8}, "with boundaries that limit free paths to 20 nm, at 300 K": {"pure": 33.0, "with_defects": 24.5}, "with boundaries that limit free paths to 100 nm, at 300 K": {"pure": 98.2, "with_defects": 50.4}, "with boundaries that limit free paths to 1000 nm, at 300 K": {"pure": 251, "with_defects": 81.3}}, "below_which_half_of_the_heat_is_carried_by_relaxation_times_at_300_K": {"frequency_THz": {"pure": 5.1}, "free_path_nm": {"pure": 820}}, "mean_scattering_rates_of_phonons_at_300_K_per_ns": {"2 THz": {"by_the_defects": 1.7, "by_their_mass_alone": 0.014, "by_their_bonds_alone": 1.4}, "3 THz": {"by_the_defects": 20, "by_their_mass_alone": 0.074, "by_their_bonds_alone": 12, "in_the_pure_crystal": 6.0}, "4 THz": {"by_the_defects": 420, "by_their_mass_alone": 0.27, "in_the_pure_crystal": 5.9}, "6 THz": {"by_the_defects": 83, "by_their_mass_alone": 2.1, "by_their_bonds_alone": 150, "in_the_pure_crystal": 20}, "8 THz": {"by_the_defects": 97, "by_their_mass_alone": 17, "by_their_bonds_alone": 100, "in_the_pure_crystal": 30}, "12 THz": {"by_the_defects": 110, "by_their_mass_alone": 19, "by_their_bonds_alone": 97, "in_the_pure_crystal": 91}}}, "lowest_resonance": {"frequency_THz": 3.9}, "the_guest's_neighbours": [{"to": "3 C", "distance_Å": 2.23, "stretching_constant_eV_per_Å2": 7.9}, {"to": "1 C", "distance_Å": 2.3, "stretching_constant_eV_per_Å2": 6.1}], "Si's_neighbours_in_the_pure_crystal": [{"to": "4 C", "distance_Å": 1.88, "stretching_constant_eV_per_Å2": 10.7}], "principal_stiffnesses_against_moving_that_atom_alone_eV_per_Å2": {"Ca": [9.3, 12.9, 13.3], "Si in the pure crystal": [26.3, 27.4, 27.4]}}, "PBEsol": {"mean_conductivity_at_300_K_without_free_carriers_W_per_m_K": {"pure": 415, "1e17 per cm³": 409, "1e18 per cm³": 377, "1e19 per cm³": 286, "1e20 per cm³": 140, "1e21 per cm³": 42.7}, "defects_per_cm3_that_lower_it_by": {"a tenth": 1.2e+18, "half": 3.6e+19}, "with_1e20_defects_per_cm3": {"fall_at_300_K_percent": 66, "added_thermal_resistivity_at_300_K_m_K_per_kW": 4.7, "conductivity_at_300_K_with_part_of_the_scattering_W_per_m_K": {"the change of mass alone": 359, "the change of the bonds alone": 144}, "other_conductivities_W_per_m_K": {"across c, at 300 K": {"pure": 440, "with_defects": 145}, "along c, at 300 K": {"pure": 363, "with_defects": 130}, "at 200 K": {"pure": 888, "with_defects": 207}, "at 400 K": {"pure": 262, "with_defects": 109}, "at 600 K": {"pure": 151, "with_defects": 77.5}, "with boundaries that limit free paths to 20 nm, at 300 K": {"pure": 31.6, "with_defects": 23.3}, "with boundaries that limit free paths to 100 nm, at 300 K": {"pure": 92.0, "with_defects": 47.2}, "with boundaries that limit free paths to 1000 nm, at 300 K": {"pure": 230, "with_defects": 76.1}}, "below_which_half_of_the_heat_is_carried_by_relaxation_times_at_300_K": {"frequency_THz": {"pure": 4.9}, "free_path_nm": {"pure": 850}}, "mean_scattering_rates_of_phonons_at_300_K_per_ns": {"2 THz": {"by_their_mass_alone": 0.016, "in_the_pure_crystal": 2.2}, "3 THz": {"by_their_mass_alone": 0.087, "in_the_pure_crystal": 6.0}, "4 THz": {"by_their_mass_alone": 0.32, "in_the_pure_crystal": 5.8}, "6 THz": {"by_the_defects": 74, "by_their_mass_alone": 2.7, "by_their_bonds_alone": 120, "in_the_pure_crystal": 23}, "8 THz": {"by_the_defects": 110, "by_their_mass_alone": 21, "by_their_bonds_alone": 110, "in_the_pure_crystal": 35}, "12 THz": {"by_the_defects": 110, "by_their_mass_alone": 18, "by_their_bonds_alone": 96, "in_the_pure_crystal": 100}}}, "lowest_resonance": {"frequency_THz": 3.9}, "the_guest's_neighbours": [{"to": "3 C", "distance_Å": 2.24, "stretching_constant_eV_per_Å2": 7.4}, {"to": "1 C", "distance_Å": 2.3, "stretching_constant_eV_per_Å2": 5.6}], "Si's_neighbours_in_the_pure_crystal": [{"to": "4 C", "distance_Å": 1.89, "stretching_constant_eV_per_Å2": 10.3}], "principal_stiffnesses_against_moving_that_atom_alone_eV_per_Å2": {"Ca": [8.7, 12.2, 12.4], "Si in the pure crystal": [24.6, 25.6, 25.6]}}}, "structure": {"host": {"cell_in_Å": {"r²SCAN": {"a": 3.076, "c": 10.071}, "HSE06": {"a": 3.069, "c": 10.048}, "PBEsol": {"a": 3.079, "c": 10.08}}, "sites_in_r²SCAN": [["Si", "2a", 0.0, 0.0, 0.0], ["Si", "2b", 0.3333, 0.6667, 0.25], ["C", "2a", 0.0, 0.0, 0.1874], ["C", "2b", 0.3333, 0.6667, 0.4381]], "starting_structure": "a calculated one from the Alexandria database"}, "the_guest's_place_in_r²SCAN_as_fractions_of_the_cell": [0.982, 0.99, 0.993], "nearby_atoms_in_r²SCAN_in_Å_from_the_guest_with_x_along_a_and_y_in_the_plane_of_a_and_b": [["Ca", 0.0, 0.0, 0.0], ["C", 1.85, 1.07, -0.65], ["C", -1.83, 1.1, -0.68], ["C", 0.04, -2.14, -0.68], ["C", 0.04, 0.03, 2.31], ["C", 0.04, 0.02, -3.0], ["Si", -1.56, 0.95, -2.5], ["Si", 0.04, -1.82, -2.51], ["Si", 1.63, 0.94, -2.47], ["Si", -3.11, 0.02, 0.08], ["Si", -1.54, -2.7, 0.08], ["Si", -1.52, 2.76, 0.08], ["Si", 1.63, -2.69, 0.08], ["Si", 3.17, 0.03, 0.07], ["Si", 1.61, 2.73, 0.07], ["Si", -1.54, -0.88, 2.64], ["Si", 1.63, -0.88, 2.64], ["Si", 0.05, 1.85, 2.64]]}, "notes": {"on all the methods": ["These values are for this defect alone, spread at random, with no clusters or precipitates. The higher concentrations may be far more than the crystal can dissolve.", "A charged defect comes with free carriers or with other defects that balance its charge, and their own scattering is left out, as is any heat that carriers conduct. For a shallow dopant, the free carriers can scatter more than the dopant does.", "The charge's pull on the ions is included only within the supercell. In 16 tests in r²SCAN, carrying it on to 11 Å by Coulomb's law typically raised the added resistivity by about 10% (from −4 to +21%), so it's probably a little low here, unless other charges screen that pull. The rates at the lowest frequencies typically rose by half, and at most nearly threefold, while some others fell. In 56 more tests it moved the lowest resonance by over 10% in about a tenth, and at most by a factor of two.", "Scattering by the defect's spin, or by its hopping between equivalent distortions, is left out.", "In r²SCAN the defect has less symmetry in the small supercell than in the large one. So where HSE06 and PBEsol split neighbours or stiffnesses that are alike in r²SCAN, that's probably their small supercell's doing.", "Spin–orbit coupling is left out.", "In r²SCAN, the added resistivity at 1e20 per cm³ changes by 3.8% without the finest mesh of wavevectors, by relaxation times, and by under 0.1% if the second neighbours' own force constants come from the strain alone.", "In the small supercell, one k-point leaves a force of up to 0.14 eV/Å in r²SCAN on the structure that was relaxed with several. So the defect feels its periodic images strongly there, and the other methods' differences from r²SCAN are less sure.", "The pure crystal's own force constants and scattering rates were calculated once beforehand, in 392 core-hours, which the runs below leave out.", "VASP prints its BRMIX warning once in a charged cell's first, rough run, since that starts from neutral atoms' density. That one is harmless."]}, "run_times": ["r²SCAN relaxation in VASP, 3 runs (72 to 256 atoms): 622 to 2,507 s each on 32 vCPUs (AMD EPYC, Intel Xeon).", "r²SCAN relaxation in VASP (72 atoms): 136 s on 16 vCPUs (AMD EPYC).", "r²SCAN force constants in VASP, 4 runs (72 atoms): 1,007 to 2,471 s each on 16 vCPUs (AMD EPYC, Intel Xeon).", "the change in the force constants, and the supercell's stability, 4 runs: 1 to 2 s each on 4 vCPUs (AMD EPYC, Intel Xeon).", "r²SCAN force constants in VASP, 9 runs (256 atoms): 3,644 to 7,055 s each on 32 vCPUs (AMD EPYC, Intel Xeon).", "the T-matrix, and the Boltzmann equation in phono3py, 3 runs: 278 to 428 s each on 16 vCPUs (AMD EPYC, Intel Xeon).", "the scattering's phase shifts, for any resonances, 3 runs: 66 to 92 s each on 16 vCPUs (AMD EPYC).", "HSE06 relaxation in VASP (72 atoms): 599 s on 16 vCPUs (AMD EPYC).", "HSE06 single point, with the orbitals' phases, in VASP (72 atoms): 312 s on 16 vCPUs (AMD EPYC).", "HSE06 force constants in VASP, 6 runs (72 atoms): 968 to 2,543 s each on 16 vCPUs (AMD EPYC, Intel Xeon).", "PBEsol relaxation in VASP (72 atoms): 178 s on 16 vCPUs (AMD EPYC).", "PBEsol force constants in VASP (72 atoms): 2,712 s on 16 vCPUs (AMD EPYC)."]}